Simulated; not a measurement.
{"material": "amorphous Hf₁O₁.₇₁N₀.₁₉ on GaSb", "family": "amorphous insulators on silicon, germanium and other cubic channels", "design": {"channel": "GaSb", "host": "Hf", "guest": "Hf", "share": 0.3, "nitrogen": 0.1}, "what": "one periodic stack of amorphous Hf₁O₁.₇₁N₀.₁₉ and GaSb(001), with two interfaces", "formula": "Ga48Hf53N12O100Sb40", "method": "A stack is periodic, with two abrupt interfaces on GaSb(001), and has no native oxide, interlayer, hydrogen or fixed charge. Both of the channel's faces end in Ga. The insulator has just enough extra anions to take the electrons of the faces' cut bonds. The insulator was melted and quenched between the faces by the learned potential PET-MAD, with every mass set to 25 u, under restraints that keep the channel whole, its back bonds free of anions, the anions apart and the film unpolarised. Then r²SCAN relaxed it for up to about eight steps at one k-point, with the channel's inner planes held, and lined up the two sides by the potentials at their atoms. The insulator's edges are medians over 6 cells of the glass alone, which PET-MAD quenched and r²SCAN relaxed. They are from PBE0 with 1/ε∞ of exact exchange, in one snapshot of PET-MAD's zero-point and 300 K vibrations. The channel's edges are HSE06's at r²SCAN's lattice, with the valence edge raised as spin–orbit coupling raises r²SCAN's. The code is our DFT code, but for the channel's lattice and spin–orbit shift and the glass's ε∞, which are VASP's.", "check_against_measurements": {"summary": "This method failed its check, against internal photoemission from one group on 12 channels and photoemission from seven groups on silicon. Between channels, a change in the insulator's conduction edge over the channel's valence edge was 0.68 eV off (root mean square), where 0.5 was allowed and predicting no change gives 0.70. A change of insulator was 0.69 eV off for electrons, against 0.64, and 0.87 for holes, against 0.92. Without silica, both were about twice as far off as predicting no change. Against internal photoemission, the conduction edges of insulators other than silica lay 0.5 eV too low on silicon, on average, and 0.5 eV too high on germanium. Barriers for holes were 0.7 eV too high on average, and Al₂O₃'s and HfO₂'s on silicon 0.9 to 2.3 eV too high. Nine of the alloy channels weren't compared, SiGe among them. The channel's gap, which the barrier for electrons subtracts, is unchecked, as are the density, the permittivity and the bonds.", "properties": {}}, "caveats": ["The potential feels no long-range field, and it sets where the ions near the interface end up, and so the interface's dipole. Melting eight pairs again in r²SCAN moved their mean barriers by up to 0.7 eV, and the standard errors leave that out.", "A stack has a gap if r²SCAN gives it over 0.3 eV at its one k-point. The others are averaged in, and the mean is unsound if they are the majority.", "By our own rule, a cell is partly crystallised if its cations' strongest Bragg peak is over half a perfect crystal's. Glassy ones have 0.15 to 0.4 of it, and some lie between.", "The hybrid's gaps of these glasses can miss those of real films by about 2 eV either way. Silica's is 9.9 eV against a measured 8.9 (Afanas'ev and Stesmans, 2000)."], "this_stack": {"electron_barrier_ev": 2.266, "hole_barrier_ev": 2.513, "r2scan_gap_at_one_k_point_ev": 0.127}, "mean_of_all_stacks": {"electron_barrier_ev": 2.028, "hole_barrier_ev": 2.752, "percent_with_a_gap": 90.0}, "partly_crystallised": false, "strongest_bragg_peak_of_the_cations": 0.203, "mean_atom_of_the_channel_faces": {"bonds_to_insulator_anions": 1.875, "bonds_to_insulator_cations": 0.125, "bonds_along_the_face": 0.125, "share_with_under_four_bonds": 0.125}, "largest_force_left_ev_angstrom": 0.89, "quench_ps": 13.8, "structure_from_learned_potential": {"lattice_angstrom": [[12.272, 0.0, 0.0], [0.0, 12.272, 0.0], [0.0, 0.0, 32.485]], "sites_fractional": [["Ga", 0.956, 0.9724, 0.4721], ["Ga", 0.2799, 0.2903, 0.47], ["Ga", 0.0027, 0.5136, 0.4679], ["Ga", 0.2835, 0.7679, 0.4777], ["Ga", 0.5104, 0.9819, 0.4789], ["Ga", 0.7931, 0.3352, 0.4939], ["Ga", 0.49, 0.4739, 0.4851], ["Ga", 0.7564, 0.7698, 0.4587], ["Sb", 0.1315, 0.3854, 0.4226], ["Sb", 0.3872, 0.1286, 0.4315], ["Sb", 0.1261, 0.8737, 0.431], ["Sb", 0.3853, 0.6193, 0.4318], ["Sb", 0.6386, 0.3818, 0.4339], ["Sb", 0.8657, 0.1422, 0.433], ["Sb", 0.6173, 0.8839, 0.4172], ["Sb", 0.8765, 0.6277, 0.4196], ["Ga", 0.9993, 0.2466, 0.3806], ["Ga", 0.2509, 0.0044, 0.3823], ["Ga", 0.0077, 0.7555, 0.3779], ["Ga", 0.258, 0.5088, 0.378], ["Ga", 0.508, 0.2518, 0.3816], ["Ga", 0.7567, 0.0119, 0.3791], ["Ga", 0.4973, 0.7457, 0.3777], ["Ga", 0.7478, 0.5001, 0.3778], ["Sb", 0.125, 0.125, 0.3306], ["Sb", 0.375, 0.375, 0.3306], ["Sb", 0.125, 0.625, 0.3306], ["Sb", 0.375, 0.875, 0.3306], ["Sb", 0.625, 0.125, 0.3306], ["Sb", 0.875, 0.375, 0.3306], ["Sb", 0.625, 0.625, 0.3306], ["Sb", 0.875, 0.875, 0.3306], ["Ga", 0.0, 0.0, 0.2833], ["Ga", 0.25, 0.25, 0.2833], ["Ga", 0.0, 0.5, 0.2833], ["Ga", 0.25, 0.75, 0.2833], ["Ga", 0.5, 0.0, 0.2833], ["Ga", 0.75, 0.25, 0.2833], ["Ga", 0.5, 0.5, 0.2833], ["Ga", 0.75, 0.75, 0.2833], ["Sb", 0.125, 0.375, 0.2361], ["Sb", 0.375, 0.125, 0.2361], ["Sb", 0.125, 0.875, 0.2361], ["Sb", 0.375, 0.625, 0.2361], ["Sb", 0.625, 0.375, 0.2361], ["Sb", 0.875, 0.125, 0.2361], ["Sb", 0.625, 0.875, 0.2361], ["Sb", 0.875, 0.625, 0.2361], ["Ga", 0.0, 0.25, 0.1889], ["Ga", 0.25, 0.0, 0.1889], ["Ga", 0.0, 0.75, 0.1889], ["Ga", 0.25, 0.5, 0.1889], ["Ga", 0.5, 0.25, 0.1889], ["Ga", 0.75, 0.0, 0.1889], ["Ga", 0.5, 0.75, 0.1889], ["Ga", 0.75, 0.5, 0.1889], ["Sb", 0.125, 0.125, 0.1417], ["Sb", 0.375, 0.375, 0.1417], ["Sb", 0.125, 0.625, 0.1417], ["Sb", 0.375, 0.875, 0.1417], ["Sb", 0.625, 0.125, 0.1417], ["Sb", 0.875, 0.375, 0.1417], ["Sb", 0.625, 0.625, 0.1417], ["Sb", 0.875, 0.875, 0.1417], ["Ga", 0.998, 0.0025, 0.0962], ["Ga", 0.2502, 0.2466, 0.0914], ["Ga", 1.0, 0.4992, 0.0911], ["Ga", 0.2439, 0.753, 0.0925], ["Ga", 0.492, 0.0119, 0.0943], ["Ga", 0.7489, 0.2517, 0.0921], ["Ga", 0.4941, 0.5082, 0.0942], ["Ga", 0.7485, 0.7501, 0.0929], ["Sb", 0.1198, 0.3672, 0.0425], ["Sb", 0.3737, 0.1256, 0.0421], ["Sb", 0.1056, 0.8708, 0.0494], ["Sb", 0.3731, 0.6336, 0.0423], ["Sb", 0.6139, 0.3815, 0.0476], ["Sb", 0.879, 0.1224, 0.0469], ["Sb", 0.6232, 0.8894, 0.0509], ["Sb", 0.8596, 0.6139, 0.044], ["Ga", 0.0308, 0.1967, 0.9946], ["Ga", 0.2317, 0.9929, 0.0016], ["Ga", 0.9479, 0.7697, 0.0003], ["Ga", 0.3082, 0.4382, 0.013], ["Ga", 0.4604, 0.3006, 0.9978], ["Ga", 0.7683, 0.9809, 0.9994], ["Ga", 0.5187, 0.7608, 0.9996], ["Ga", 0.6901, 0.5319, 0.9956], ["Hf", 0.896, 0.2545, 0.8944], ["O", 0.3391, 0.1637, 0.593], ["Hf", 0.1852, 0.7655, 0.7521], ["Hf", 0.4188, 0.2018, 0.9012], ["Hf", 0.0373, 0.7466, 0.6459], ["O", 0.9059, 0.815, 0.8914], ["O", 0.4129, 0.8677, 0.6815], ["O", 0.4425, 0.5421, 0.7132], ["O", 0.087, 0.4758, 0.5597], ["Hf", 0.7739, 0.9581, 0.5377], ["O", 0.0887, 0.1407, 0.8723], ["O", 0.4523, 0.0393, 0.5393], ["Hf", 0.1194, 0.6595, 0.5522], ["Hf", 0.6361, 0.6905, 0.5514], ["O", 0.5531, 0.5128, 0.5351], ["O", 0.2832, 0.002, 0.873], ["O", 0.6772, 0.2826, 0.8124], ["O", 0.6938, 0.3088, 0.6273], ["O", 0.2633, 0.5858, 0.5758], ["Hf", 0.4196, 0.9382, 0.9149], ["O", 0.507, 0.2816, 0.5714], ["O", 0.5642, 0.791, 0.786], ["Hf", 0.3989, 0.4172, 0.6715], ["O", 0.3432, 0.6399, 0.8241], ["O", 0.4883, 0.7444, 0.5548], ["Hf", 0.441, 0.1578, 0.7046], ["O", 0.9421, 0.9293, 0.8091], ["O", 0.2821, 0.063, 0.6737], ["Hf", 0.6206, 0.4121, 0.5783], ["Hf", 0.5915, 0.4251, 0.798], ["Hf", 0.1588, 0.8052, 0.9274], ["O", 0.9821, 0.5059, 0.7299], ["O", 0.9897, 0.0148, 0.7269], ["O", 0.2634, 0.5284, 0.6668], ["O", 0.3434, 0.8927, 0.5987], ["N", 0.6619, 0.0504, 0.8182], ["O", 0.914, 0.2673, 0.7376], ["Hf", 0.7882, 0.5474, 0.8617], ["N", 0.3421, 0.7146, 0.7475], ["O", 0.4437, 0.9712, 0.7967], ["Hf", 0.9808, 0.7829, 0.841], ["O", 0.6807, 0.5742, 0.5939], ["Hf", 0.5663, 0.9236, 0.6684], ["O", 0.3827, 0.8924, 0.4855], ["Hf", 0.1593, 0.3188, 0.8654], ["O", 0.0913, 0.1691, 0.686], ["O", 0.3494, 0.4122, 0.6094], ["O", 0.5547, 0.461, 0.6436], ["Hf", 0.795, 0.8367, 0.6317], ["Hf", 0.0564, 0.3292, 0.5415], ["Hf", 0.1453, 0.511, 0.7112], ["O", 0.5688, 0.7402, 0.701], ["O", 0.6966, 0.0949, 0.5777], ["O", 0.5121, 0.0654, 0.6419], ["O", 0.6636, 0.451, 0.9509], ["Hf", 0.6728, 0.694, 0.7469], ["Hf", 0.6697, 0.391, 0.6839], ["Hf", 0.3147, 0.9363, 0.5403], ["O", 0.5054, 0.2893, 0.943], ["O", 0.7459, 0.8633, 0.7541], ["O", 0.2992, 0.1409, 0.7476], ["Hf", 0.7972, 0.2223, 0.593], ["O", 0.9067, 0.2175, 0.8227], ["Hf", 0.1826, 0.4757, 0.6143], ["N", 0.7385, 0.3304, 0.5475], ["O", 0.1289, 0.7899, 0.8651], ["Hf", 0.7038, 0.777, 0.9359], ["O", 0.5337, 0.8399, 0.9495], ["Hf", 0.3201, 0.2922, 0.7778], ["N", 0.6974, 0.562, 0.6962], ["O", 0.1046, 0.6861, 0.6996], ["O", 0.9474, 0.2559, 0.5739], ["Hf", 0.1923, 0.0779, 0.9217], ["O", 0.2554, 0.2393, 0.9059], ["Hf", 0.9614, 0.2958, 0.6822], ["Hf", 0.6883, 0.0525, 0.8843], ["Hf", 0.5436, 0.1709, 0.8205], ["O", 0.5492, 0.021, 0.7211], ["O", 0.8456, 0.674, 0.7413], ["O", 0.2724, 0.7401, 0.6472], ["N", 0.0987, 0.9089, 0.6397], ["O", 0.6415, 0.9812, 0.5079], ["O", 0.8799, 0.0666, 0.8777], ["O", 0.6367, 0.6713, 0.9828], ["O", 0.183, 0.2861, 0.807], ["O", 0.0661, 0.6218, 0.4979], ["O", 0.4839, 0.2149, 0.7632], ["Hf", 0.0488, 0.9574, 0.5747], ["O", 0.0625, 0.9591, 0.9223], ["Hf", 0.9616, 0.5925, 0.7837], ["O", 0.8108, 0.4041, 0.8906], ["O", 0.6312, 0.7888, 0.6287], ["O", 0.6924, 0.3762, 0.7461], ["O", 0.2554, 0.863, 0.7988], ["O", 0.2402, 0.667, 0.9151], ["O", 0.4229, 0.8324, 0.8678], ["O", 0.522, 0.299, 0.8624], ["Hf", 0.9749, 0.0258, 0.6598], ["O", 0.0818, 0.0953, 0.612], ["O", 0.0838, 0.4045, 0.6659], ["O", 0.2042, 0.2679, 0.5204], ["O", 0.7069, 0.8939, 0.8948], ["Hf", 0.9933, 0.0821, 0.8285], ["N", 0.1496, 0.1135, 0.981], ["O", 0.0864, 0.6124, 0.6171], ["O", 0.8862, 0.1755, 0.6504], ["O", 0.7243, 0.9434, 0.6694], ["O", 0.9425, 0.3883, 0.4984], ["O", 0.2266, 0.4636, 0.8658], ["O", 0.6401, 0.4815, 0.8547], ["O", 0.8537, 0.6715, 0.8246], ["O", 0.1758, 0.3099, 0.5958], ["O", 0.1676, 0.5942, 0.7686], ["O", 0.8619, 0.4652, 0.8047], ["N", 0.8723, 0.69, 0.6462], ["Hf", 0.6135, 0.6287, 0.6477], ["O", 0.5231, 0.2977, 0.6909], ["O", 0.1729, 0.0028, 0.54], ["Hf", 0.3439, 0.5498, 0.767], ["Hf", 0.3554, 0.7172, 0.5881], ["Hf", 0.5236, 0.1211, 0.5834], ["Hf", 0.606, 0.9502, 0.7751], ["Hf", 0.8605, 0.5728, 0.6894], ["O", 0.4559, 0.6456, 0.6326], ["O", 0.6225, 0.5758, 0.7816], ["Hf", 0.8229, 0.3167, 0.7838], ["O", 0.0354, 0.7893, 0.5764], ["O", 0.326, 0.2644, 0.6738], ["N", 0.8321, 0.8497, 0.9738], ["O", 0.7509, 0.648, 0.9058], ["O", 0.8897, 0.9641, 0.6079], ["O", 0.9215, 0.8673, 0.6825], ["N", 0.2727, 0.9106, 0.9523], ["O", 0.3702, 0.1779, 0.8305], ["Hf", 0.2616, 0.905, 0.6541], ["O", 0.7675, 0.0435, 0.9476], ["O", 0.7251, 0.2172, 0.8987], ["O", 0.0176, 0.7627, 0.7736], ["O", 0.3657, 0.0893, 0.9408], ["O", 0.9382, 0.0105, 0.5302], ["Hf", 0.9009, 0.9493, 0.9225], ["O", 0.9488, 0.229, 0.9492], ["O", 0.4291, 0.4222, 0.7952], ["Hf", 0.2119, 0.1805, 0.6352], ["O", 0.1951, 0.9047, 0.7178], ["Hf", 0.3978, 0.702, 0.689], ["O", 0.8389, 0.876, 0.4867], ["Hf", 0.6436, 0.3581, 0.9031], ["Hf", 0.2076, 0.6198, 0.86], ["Hf", 0.1575, 0.0614, 0.7284], ["O", 0.047, 0.6152, 0.8368], ["Hf", 0.2944, 0.0289, 0.8146], ["O", 0.0526, 0.7396, 0.9633], ["Hf", 0.3355, 0.3074, 0.5626], ["O", 0.8411, 0.4077, 0.6732], ["O", 0.7497, 0.819, 0.5671], ["Hf", 0.908, 0.8722, 0.7457], ["N", 0.2501, 0.7715, 0.5357], ["O", 0.3817, 0.3722, 0.504], ["Hf", 0.4069, 0.7941, 0.81], ["N", 0.2676, 0.4159, 0.7385], ["N", 0.5235, 0.0731, 0.8863], ["O", 0.1359, 0.0583, 0.7911], ["O", 0.0133, 0.3574, 0.8797], ["O", 0.6865, 0.6851, 0.4965]]}, "structure_after_r2scan": {"lattice_angstrom": [[12.272, 0.0, 0.0], [0.0, 12.272, 0.0], [0.0, 0.0, 32.485]], "sites_fractional": [["Ga", 0.9528, 0.9687, 0.4714], ["Ga", 0.2791, 0.2832, 0.469], ["Ga", 0.0045, 0.5105, 0.4679], ["Ga", 0.2808, 0.7626, 0.4767], ["Ga", 0.508, 0.9709, 0.481], ["Ga", 0.7936, 0.3481, 0.4974], ["Ga", 0.4886, 0.464, 0.4854], ["Ga", 0.7522, 0.7621, 0.4625], ["Sb", 0.1316, 0.3812, 0.4222], ["Sb", 0.3873, 0.1235, 0.431], ["Sb", 0.1237, 0.872, 0.431], ["Sb", 0.3846, 0.615, 0.4318], ["Sb", 0.6402, 0.3778, 0.4338], ["Sb", 0.8641, 0.1387, 0.4319], ["Sb", 0.6192, 0.8801, 0.4187], ["Sb", 0.8751, 0.6255, 0.421], ["Ga", 0.9974, 0.2451, 0.3808], ["Ga", 0.25, 0.0043, 0.3824], ["Ga", 0.0054, 0.7543, 0.3785], ["Ga", 0.2575, 0.5077, 0.3785], ["Ga", 0.5062, 0.25, 0.3819], ["Ga", 0.7558, 0.0099, 0.3795], ["Ga", 0.4956, 0.7439, 0.3788], ["Ga", 0.7467, 0.4996, 0.3783], ["Sb", 0.125, 0.125, 0.3306], ["Sb", 0.375, 0.375, 0.3306], ["Sb", 0.125, 0.625, 0.3306], ["Sb", 0.375, 0.875, 0.3306], ["Sb", 0.625, 0.125, 0.3306], ["Sb", 0.875, 0.375, 0.3306], ["Sb", 0.625, 0.625, 0.3306], ["Sb", 0.875, 0.875, 0.3306], ["Ga", 0.0, 0.0, 0.2833], ["Ga", 0.25, 0.25, 0.2833], ["Ga", 0.0, 0.5, 0.2833], ["Ga", 0.25, 0.75, 0.2833], ["Ga", 0.5, 0.0, 0.2833], ["Ga", 0.75, 0.25, 0.2833], ["Ga", 0.5, 0.5, 0.2833], ["Ga", 0.75, 0.75, 0.2833], ["Sb", 0.125, 0.375, 0.2361], ["Sb", 0.375, 0.125, 0.2361], ["Sb", 0.125, 0.875, 0.2361], ["Sb", 0.375, 0.625, 0.2361], ["Sb", 0.625, 0.375, 0.2361], ["Sb", 0.875, 0.125, 0.2361], ["Sb", 0.625, 0.875, 0.2361], ["Sb", 0.875, 0.625, 0.2361], ["Ga", 0.0, 0.25, 0.1889], ["Ga", 0.25, 0.0, 0.1889], ["Ga", 0.0, 0.75, 0.1889], ["Ga", 0.25, 0.5, 0.1889], ["Ga", 0.5, 0.25, 0.1889], ["Ga", 0.75, 0.0, 0.1889], ["Ga", 0.5, 0.75, 0.1889], ["Ga", 0.75, 0.5, 0.1889], ["Sb", 0.125, 0.125, 0.1417], ["Sb", 0.375, 0.375, 0.1417], ["Sb", 0.125, 0.625, 0.1417], ["Sb", 0.375, 0.875, 0.1417], ["Sb", 0.625, 0.125, 0.1417], ["Sb", 0.875, 0.375, 0.1417], ["Sb", 0.625, 0.625, 0.1417], ["Sb", 0.875, 0.875, 0.1417], ["Ga", 0.9988, 0.001, 0.0955], ["Ga", 0.2516, 0.2432, 0.091], ["Ga", 0.0016, 0.4947, 0.0899], ["Ga", 0.2508, 0.7471, 0.0927], ["Ga", 0.4939, 0.0096, 0.0941], ["Ga", 0.7475, 0.2539, 0.0918], ["Ga", 0.4975, 0.5055, 0.0937], ["Ga", 0.7546, 0.7439, 0.0933], ["Sb", 0.1196, 0.3602, 0.0396], ["Sb", 0.3757, 0.1211, 0.0402], ["Sb", 0.1147, 0.8686, 0.05], ["Sb", 0.3795, 0.6309, 0.0404], ["Sb", 0.6204, 0.3852, 0.0446], ["Sb", 0.8721, 0.118, 0.046], ["Sb", 0.6253, 0.8807, 0.0522], ["Sb", 0.8675, 0.6156, 0.0413], ["Ga", 0.0275, 0.1816, 0.9941], ["Ga", 0.2371, 0.9832, 0.999], ["Ga", 0.9679, 0.7707, 0.0003], ["Ga", 0.314, 0.4322, 0.0127], ["Ga", 0.466, 0.297, 0.997], ["Ga", 0.7641, 0.9685, 0.9997], ["Ga", 0.5294, 0.7597, 0.9965], ["Ga", 0.6996, 0.5417, 0.9903], ["Hf", 0.8925, 0.2377, 0.8933], ["O", 0.3317, 0.1565, 0.5919], ["Hf", 0.178, 0.7638, 0.7552], ["Hf", 0.4187, 0.2034, 0.8999], ["Hf", 0.0429, 0.7434, 0.6462], ["O", 0.8824, 0.8413, 0.8934], ["O", 0.4076, 0.8492, 0.6773], ["O", 0.4486, 0.5385, 0.7092], ["O", 0.0907, 0.4731, 0.5594], ["Hf", 0.7768, 0.9584, 0.5396], ["O", 0.0852, 0.1371, 0.8709], ["O", 0.4398, 0.0449, 0.5315], ["Hf", 0.1181, 0.655, 0.5527], ["Hf", 0.6391, 0.7024, 0.5571], ["O", 0.5416, 0.4942, 0.5362], ["O", 0.2831, 0.0013, 0.8704], ["O", 0.6797, 0.2703, 0.8117], ["O", 0.6918, 0.3018, 0.6291], ["O", 0.263, 0.5831, 0.5754], ["Hf", 0.4242, 0.9373, 0.9148], ["O", 0.5081, 0.2675, 0.5704], ["O", 0.5554, 0.7852, 0.7845], ["Hf", 0.4008, 0.4098, 0.671], ["O", 0.3367, 0.6366, 0.8217], ["O", 0.4871, 0.7451, 0.5536], ["Hf", 0.4346, 0.1548, 0.7082], ["O", 0.9261, 0.9245, 0.8085], ["O", 0.2849, 0.0597, 0.6738], ["Hf", 0.6132, 0.4106, 0.5798], ["Hf", 0.5934, 0.4159, 0.8022], ["Hf", 0.1646, 0.799, 0.9201], ["O", 0.981, 0.5016, 0.7296], ["O", 0.9859, 0.0092, 0.7269], ["O", 0.2658, 0.5306, 0.6684], ["O", 0.3339, 0.8928, 0.596], ["N", 0.6619, 0.0412, 0.8144], ["O", 0.9136, 0.2612, 0.7378], ["Hf", 0.8102, 0.536, 0.8636], ["N", 0.3239, 0.6969, 0.7433], ["O", 0.4435, 0.9728, 0.7963], ["Hf", 0.953, 0.7808, 0.8433], ["O", 0.672, 0.5726, 0.5941], ["Hf", 0.5612, 0.9092, 0.6657], ["O", 0.3774, 0.8864, 0.483], ["Hf", 0.1522, 0.3083, 0.8637], ["O", 0.0891, 0.1628, 0.6861], ["O", 0.3508, 0.405, 0.6097], ["O", 0.5538, 0.4538, 0.6433], ["Hf", 0.7989, 0.8313, 0.6325], ["Hf", 0.0608, 0.3267, 0.5419], ["Hf", 0.1459, 0.5153, 0.7146], ["O", 0.5712, 0.7362, 0.6992], ["O", 0.7088, 0.0998, 0.5726], ["O", 0.521, 0.0322, 0.6276], ["O", 0.6616, 0.4526, 0.9491], ["Hf", 0.6636, 0.6851, 0.7471], ["Hf", 0.6698, 0.3846, 0.6853], ["Hf", 0.3079, 0.9354, 0.5379], ["O", 0.5106, 0.2833, 0.9418], ["O", 0.7378, 0.8563, 0.7524], ["O", 0.293, 0.1372, 0.7492], ["Hf", 0.8003, 0.2267, 0.5943], ["O", 0.9067, 0.2095, 0.8229], ["Hf", 0.1842, 0.4734, 0.6151], ["N", 0.7409, 0.3389, 0.55], ["O", 0.1095, 0.7792, 0.8583], ["Hf", 0.7343, 0.7839, 0.9301], ["O", 0.5239, 0.8552, 0.9531], ["Hf", 0.3142, 0.2891, 0.7802], ["N", 0.6956, 0.5552, 0.6957], ["O", 0.1029, 0.6833, 0.7008], ["O", 0.9491, 0.2572, 0.5733], ["Hf", 0.1959, 0.0739, 0.9193], ["O", 0.2536, 0.2381, 0.9045], ["Hf", 0.9646, 0.2958, 0.6836], ["Hf", 0.6848, 0.0305, 0.8818], ["Hf", 0.5451, 0.1612, 0.8213], ["O", 0.5367, 0.0153, 0.7159], ["O", 0.8397, 0.6695, 0.7402], ["O", 0.2551, 0.7387, 0.6424], ["N", 0.0962, 0.9109, 0.6402], ["O", 0.6287, 0.9645, 0.5173], ["O", 0.877, 0.0585, 0.8774], ["O", 0.6509, 0.6824, 0.9743], ["O", 0.1721, 0.2719, 0.8046], ["O", 0.0683, 0.6185, 0.4976], ["O", 0.48, 0.2085, 0.7636], ["Hf", 0.048, 0.957, 0.5754], ["O", 0.074, 0.9507, 0.9108], ["Hf", 0.9574, 0.5911, 0.7834], ["O", 0.8145, 0.3904, 0.8934], ["O", 0.6337, 0.7767, 0.6244], ["O", 0.6933, 0.3718, 0.7473], ["O", 0.2596, 0.8595, 0.7979], ["O", 0.2325, 0.656, 0.9056], ["O", 0.4159, 0.8266, 0.8693], ["O", 0.527, 0.301, 0.8607], ["Hf", 0.974, 0.0255, 0.6603], ["O", 0.0827, 0.0941, 0.6108], ["O", 0.0902, 0.4043, 0.6683], ["O", 0.2044, 0.2619, 0.5194], ["O", 0.6642, 0.8706, 0.8868], ["Hf", 0.9899, 0.0722, 0.8282], ["N", 0.14, 0.0928, 0.9782], ["O", 0.0845, 0.6068, 0.6167], ["O", 0.8895, 0.1779, 0.6502], ["O", 0.7184, 0.9319, 0.669], ["O", 0.9447, 0.3867, 0.4981], ["O", 0.2176, 0.453, 0.8559], ["O", 0.6576, 0.4794, 0.8544], ["O", 0.836, 0.6709, 0.8217], ["O", 0.1754, 0.3079, 0.5956], ["O", 0.1417, 0.5963, 0.7753], ["O", 0.8623, 0.458, 0.8044], ["N", 0.8774, 0.6846, 0.646], ["Hf", 0.6038, 0.6217, 0.6493], ["O", 0.5199, 0.2925, 0.6912], ["O", 0.1655, 0.9969, 0.5365], ["Hf", 0.3648, 0.5426, 0.7672], ["Hf", 0.3525, 0.7173, 0.5854], ["Hf", 0.5358, 0.1062, 0.5746], ["Hf", 0.599, 0.944, 0.7722], ["Hf", 0.8595, 0.5692, 0.6891], ["O", 0.4489, 0.6416, 0.63], ["O", 0.5906, 0.5664, 0.7781], ["Hf", 0.8231, 0.3098, 0.784], ["O", 0.039, 0.7883, 0.5771], ["O", 0.3202, 0.2627, 0.6755], ["N", 0.8546, 0.8561, 0.9752], ["O", 0.7854, 0.6449, 0.9062], ["O", 0.8883, 0.9643, 0.6075], ["O", 0.9183, 0.8651, 0.6817], ["N", 0.2731, 0.9067, 0.9482], ["O", 0.3676, 0.1797, 0.8307], ["Hf", 0.2602, 0.9042, 0.6533], ["O", 0.7498, 0.0095, 0.9433], ["O", 0.7237, 0.2046, 0.8985], ["O", 0.0066, 0.7613, 0.775], ["O", 0.3659, 0.0896, 0.9386], ["O", 0.9393, 0.0066, 0.5288], ["Hf", 0.9209, 0.9687, 0.9287], ["O", 0.9413, 0.178, 0.9463], ["O", 0.4319, 0.4095, 0.7972], ["Hf", 0.212, 0.1785, 0.6358], ["O", 0.1934, 0.8993, 0.7178], ["Hf", 0.3741, 0.685, 0.6848], ["O", 0.8307, 0.8793, 0.4855], ["Hf", 0.6479, 0.35, 0.9034], ["Hf", 0.188, 0.6079, 0.8521], ["Hf", 0.152, 0.054, 0.7292], ["O", 0.0124, 0.6009, 0.8431], ["Hf", 0.2936, 0.0288, 0.813], ["O", 0.0591, 0.7436, 0.9575], ["Hf", 0.3379, 0.2983, 0.5626], ["O", 0.8415, 0.4027, 0.6729], ["O", 0.7616, 0.8193, 0.568], ["Hf", 0.8991, 0.8662, 0.7456], ["N", 0.2484, 0.7667, 0.5338], ["O", 0.3814, 0.3614, 0.5017], ["Hf", 0.4042, 0.7875, 0.8129], ["N", 0.2691, 0.4235, 0.7429], ["N", 0.5227, 0.0744, 0.8818], ["O", 0.1308, 0.0456, 0.7911], ["O", 0.0111, 0.3466, 0.8832], ["O", 0.6855, 0.6814, 0.5016]]}, "definitions": "The barrier for holes is the channel's valence edge less the insulator's, and that for electrons is the insulator's conduction edge less the channel's. By our own rule, the glass's valence edge passes over one filled level for every 20 anions, which in oxides usually puts it 0.2 to 0.7 eV under the highest, and with nitrogen can put it further. Its conduction edge passes over up to as many empty levels that are spread over fewer than ten atoms.", "run_times": ["r²SCAN and HSE06 on the channel's crystal in our DFT code (8 atoms): 64 s on 16 vCPUs (AMD EPYC).", "melt, quench and vibrations of the glass with PET-MAD, 6 runs (99 atoms): 1,754 to 2,446 s each on 4 vCPUs (AMD EPYC).", "r²SCAN relaxation of the glass in our DFT code, 6 runs (99 atoms): 129 to 827 s each on 16 vCPUs (AMD EPYC, Intel Xeon).", "levels of the glass in our DFT code, once with HSE06 and twice with dielectric-dependent PBE0, 6 runs (99 atoms): 423 to 873 s each on 16 vCPUs (AMD EPYC, Intel Xeon).", "melt and quench of the insulator on the channel with PET-MAD, 10 runs (253 atoms): 480 to 1,538 s each on 16 vCPUs (AMD EPYC, Intel Xeon).", "r²SCAN relaxation of the stack in our DFT code, 10 runs (253 atoms): 360 to 1,052 s each on 16 vCPUs (AMD EPYC, Intel Xeon)."]}